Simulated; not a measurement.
{"material": "amorphous Ge₀.₆Mg₀.₄O₁.₃₇N₀.₁₅ on GaN", "family": "amorphous insulators on GaN and silicon carbide", "design": {"channel": "GaN", "host": "Ge", "guest": "Mg", "share": 0.4, "nitrogen": 0.1}, "what": "band alignment of amorphous Ge₀.₆Mg₀.₄O₁.₃₇N₀.₁₅ on GaN(0001)", "method": "The line-up is the mean of 10 stacks in r²SCAN, and the insulator's edges are the median of 6 vibrating cells in dielectric-dependent PBE0. All were quenched with the learned potential PET-MAD. The channel's edges are HSE06's, with spin–orbit coupling. The code is our DFT code, but for the channel's lattice and spin–orbit shift and the permittivity, which are VASP's. The interfaces are abrupt, with no interlayer. A stack has a gap if r²SCAN gives it over 0.3 eV at its one k-point. The others are averaged in, and the barriers are unsound if they are the majority. The optical permittivity is from r²SCAN in VASP.", "check_against_measurements": {"summary": "Barriers for holes were compared with 18 photoemission values from three groups, mostly of simple oxides on GaN. A change of insulator within one group's values was 0.63 eV off, against 1.03 eV for predicting no change, but among the metal oxides alone it was hardly better than predicting no change. Barriers for electrons failed the same check (1.6 eV off, no better than no change), and oxynitrides, the interface's own dipole and the other properties are unchecked.", "properties": {"barrier for holes": {"bar": "missed, with an error in a change of 0.63 eV, where 0.5 was allowed and predicting no change gives 1.03", "least_change_taken_as_resolved": "0.65 eV"}}, "failed": {"barrier for electrons": "an error in a change of 1.63 eV, against a bar of 0.50 and 1.60 for predicting no change"}}, "known_limit": "Against 12 measured cases on GaN and SiC, ten of this method's conduction edges were within about 0.8 eV, as often high as low. MgO's was about 3 eV too low, and that of an oxide of Al and Ti 1.5 eV too high. So a change in the barrier for electrons between insulators was no better than predicting none.", "caveats": ["By our own rule, a cell is partly crystallised if its cations' strongest Bragg peak is over half a perfect crystal's. Glassy ones have 0.15 to 0.4 of it, and some lie between.", "The hybrid's gaps of these glasses can miss those of real films by about 2 eV either way. Silica's is 9.9 eV against a measured 8.9 (Afanas'ev and Stesmans, 2000), and MgO's barriers on GaN are 2.3 eV for holes and 0.1 for electrons, against a measured 1.2 and 2.8 (Supardan and colleagues, 2019)."], "percent_of_stacks_with_a_gap": 90.0, "channel_gap_ev": 3.154, "values": {"electron_barrier_ev": 1.025, "hole_barrier_ev": 1.318, "insulator_gap_ev": 5.498, "density_g_cm3": 3.839, "optical_permittivity": 2.988}, "standard_errors_of_sampling": {"electron_barrier_ev": 0.114, "hole_barrier_ev": 0.096, "insulator_gap_ev": 0.058, "density_g_cm3": 0.058, "optical_permittivity": 0.035}, "partly_crystallised_but_counted_with_the_rest": {"stacks": "0 of 10", "cells_of_the_glass": "0 of 6"}, "definitions": "The barrier for holes is the channel's valence edge less the insulator's, and that for electrons is the insulator's conduction edge less the channel's. By our own rule, the glass's valence edge passes over one filled level for every 20 anions, which in oxides usually puts it 0.2 to 0.7 eV under the highest, and with nitrogen can put it further. Its conduction edge passes over up to as many empty levels that are spread over fewer than ten atoms.", "run_times": ["r²SCAN and HSE06 on the channel's crystal in our DFT code (4 atoms): 11 s on 16 vCPUs (Intel Xeon).", "melt, quench and vibrations of the glass with PET-MAD, 6 runs (121 atoms): 3,193 to 3,471 s each on 4 vCPUs (AMD EPYC).", "r²SCAN relaxation of the glass in our DFT code, 6 runs (121 atoms): 292 to 993 s each on 16 vCPUs (AMD EPYC, Intel Xeon).", "levels of the glass in our DFT code, once with HSE06 and twice with dielectric-dependent PBE0, 6 runs (121 atoms): 410 to 2,894 s each on 16 vCPUs (AMD EPYC, Intel Xeon).", "melt and quench of the insulator on the channel with PET-MAD, 10 runs (303 atoms): 1,592 to 7,774 s each on 16 vCPUs (AMD EPYC).", "r²SCAN relaxation of the stack in our DFT code, 10 runs (393 atoms): 361 to 806 s each on 16 vCPUs (AMD EPYC, Intel Xeon)."]}